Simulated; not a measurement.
{"formula": "HfNiRhAl", "space_group": "F-43m", "property": "magnetic moments under pressure", "method": {"name": "r²SCAN, from cells of slightly less and more volume with the shape and atoms relaxed, at 0 K", "program": "dft", "known_error": "In our tests of r²SCAN on three strongly magnetic metals, the net moment's fall with pressure was within 12% of the measured one in two of them, but three times too small in YFe₂, and in 29 crystals whose d ln m/d ln V was 1 or more, another meta-GGA found no magnetic order in half, and typically differed by a factor of two in the rest."}, "notes": ["The values leave out spin–orbit coupling."], "caution": "The crystal's structure or ground state is in some doubt; see the notes after the results.", "structure": {"cell": {"a": 6.173}, "sites": [["Hf", "4a", 0, 0, 0], ["Ni", "4c", 0.25, 0.25, 0.25], ["Rh", "4d", 0.75, 0.75, 0.75], ["Al", "4b", 0.5, 0.5, 0.5]], "relaxed_in": "r²SCAN", "starting_structure": "a calculated one from the Open Quantum Materials Database"}, "values": {"log_moment_slope_with_log_volume": 1.82, "hydrostatic_bulk_modulus_GPa": 186}, "ground_state": {"method": "r²SCAN", "program": "dft", "energy_above_hull_meV_per_atom": 54, "magnetic_order": "antiferromagnetic"}, "notes_on_the_results": {"notes": ["With 2% less and more volume (steps of 0.02 in ln V), and the shape and atoms relaxed, in the same magnetic order, the pressure changes by +3.88 and −3.56 GPa, which is a bulk modulus of 186 GPa.", "The integral of the spin density's size, which is 0.22 μB per atom, changes by −3.74% when squeezed and by +3.55% when stretched, so d ln m/d ln V is 1.82.", "The remaining notes are on the crystal's structure and ground state.", "Only some starts reach its moments, and DFT often gives such a metal moments that the real one lacks, so this one's may not be real."]}, "run_times": {"this_property": ["r²SCAN relaxation in a fixed cell, 5 runs (8 atoms, 864 k-points, spin-polarised): from 15 s to 35 s (both of those: 1 step) on 16 vCPUs, summing to 2.0 min."]}}